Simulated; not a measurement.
{"formula": "HfZrFe4", "space_group": "F-43m", "property": "Bader charges", "method": {"name": "r²SCAN, with Bader's analysis of the density", "program": "our DFT code", "known_error": "In our tests on over 100 crystals, our DFT code's and VASP's mean charges of an element differed by 0.01 e in the median, and by about 0.3 e at most, in perchlorates, where our DFT code's match a calculation with all the electrons."}, "notes": ["A Bader charge is not an oxidation state: in a salt it's usually smaller, and in an alloy it also counts how the atoms share the space.", "Our own script averages the atoms' charges, and gives any maximum of the density on a bond between two like atoms of a non-metal or metalloid to those atoms.", "Electrons between the atoms, as in an electride, count as an atom's unless the density has a maximum there.", "The values leave out spin–orbit coupling.", "The remaining notes are on the crystal's structure and ground state.", "r²SCAN puts the magnetic metals Cr, Fe and Co too low in energy beside many of their compounds, so one that has been made can seem unstable, most of all where that element is among its competing phases.", "r²SCAN can give a metal moments that are too large, or that the real one lacks, and can choose the wrong order."], "values": {"mean_charges_e": {"Hf": 1.27, "Zr": 1.35, "Fe": -0.66}, "mean_basin_volumes_Å3": {"Hf": 14.8, "Zr": 14.2, "Fe": 14.8}}, "structure": {"cell": {"a": 7.065}, "sites": [["Hf", "4a", 0, 0, 0], ["Zr", "4c", 0.25, 0.25, 0.25], ["Fe", "16e", 0.6252, 0.6252, 0.6252]], "relaxed_in": "r²SCAN", "starting_structure": "a calculated one from the Materials Project"}, "ground_state": {"method": "r²SCAN", "program": "our DFT code", "energy_above_hull_meV_per_atom": 3, "magnetic_order": "ferrimagnetic"}, "run_times": {"this_property": ["Our DFT code, r²SCAN single point with Bader charges (6 atoms, 1,024 k-points, spin-polarised): 50 s on 4 vCPUs (AMD EPYC)."]}}